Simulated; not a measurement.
{"formula": "Ba6CeO8", "space_group": "Fm-3m", "property": "Bader charges", "method": {"name": "r²SCAN, with Bader's analysis of the density", "program": "our DFT code", "known_error": "In our tests on over 100 crystals, our DFT code's and VASP's mean charges of an element differed by 0.01 e in the median, and by about 0.3 e at most, in perchlorates, where our DFT code's match a calculation with all the electrons."}, "notes": ["Sites are numbered by element in the order of the structure's list, and are given only where an element's atoms differ by 0.05 e or more.", "A Bader charge is not an oxidation state: in a salt it's usually smaller, and in an alloy it also counts how the atoms share the space.", "Our own script averages the atoms' charges, and gives any maximum of the density on a bond between two like atoms of a non-metal or metalloid to those atoms.", "The remaining notes are on the crystal's structure and ground state.", "The gap in r²SCAN is typically 20 to 30% too narrow, by our tests."], "structure": {"cell": {"a": 10.917}, "sites": [["Ba", "24d", 0, 0.25, 0.25], ["Ce", "4a", 0, 0, 0], ["O", "8c", 0.25, 0.25, 0.25], ["O", "24e", 0.2093, 0, 0]], "relaxed_in": "r²SCAN", "starting_structure": "a calculated one from the Alexandria database"}, "values": {"mean_charges_e": {"Ba": 1.51, "Ce": 2.25, "O": -1.42}, "charges_of_unlike_sites_e": {"O1": -1.48, "O2": -1.39}, "mean_basin_volumes_Å3": {"Ba": 25.9, "Ce": 15.9, "O": 18.2}}, "ground_state": {"method": "r²SCAN", "program": "our DFT code", "energy_above_hull_meV_per_atom": 21, "magnetic_order": "none"}, "notes_on_the_results": {"notes": ["The basins leave out 3% of the cell, where the density is under 0.001 electrons per bohr³."]}, "run_times": {"this_property": ["Our DFT code, r²SCAN single point with Bader charges (15 atoms, 5×5×5 k-mesh): 19 s on 4 vCPUs (Intel Xeon)."]}}